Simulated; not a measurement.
{"formula": "Mn2PdO6", "space_group": "P-31m", "property": "orbital make-up of the electronic states", "method": {"name": "r²SCAN+U+rVV10 (U = 1.7 eV on Mn), with Löwdin's projections of the states", "program": "our DFT code", "known_error": "In our tests on eleven compounds of Cr to Ni, VASP's U, which acts on other orbitals than our DFT code's, gave the d states 1 to 9 points more of the valence edge, in one made the lowest empty state another band's, and moved the d states' centre up by up to 0.4 eV and the anion's p down by up to 0.6 in the five where those were compared, while another choice of orbitals often changes a share by 10 to 60% of itself."}, "notes": ["Our DFT code projects the states on free atoms' orbitals, made orthogonal by Löwdin's method, and our own script averages over energy, so counts and shares are approximate.", "A shell's centre is the mean energy of the middle 80% of its filled states, over all its element's atoms, and its marks are the means around their 10% and 90% points. Its count includes its share of the bonds, so a formally empty shell has one too.", "What a shell has below the lowest energy that is counted, as in the 2s bands of N, O and F, is left out, so its count can be short.", "Energies are from the valence-band top, and states are counted down to −12 eV. A shell may have gaps between its marks, so its centre is a mean and needn't be a level. Weight in a distant band can pull a mark far out, and the centre too.", "The U lowers the filled states of the shell that it acts on and raises the empty ones, so these figures depend on its size.", "The shares of the highest filled and the lowest empty state are means over any states that are degenerate with them. Those within 0.3 eV can differ, since a flatter band nearby can outweigh that state.", "The rest of the states lies in shells that aren't named, such as most elements' outer s, or in no orbital, as between the atoms. Most metals' empty p shells aren't projected on, so their neighbours' counts and shares take in part of that weight.", "The remaining notes are on the crystal's structure and ground state.", "In our tests on oxides, the gap in r²SCAN with a U missed measured ones by 0.5 eV on average, and was about as often too wide as too narrow.", "r²SCAN+U+rVV10 can choose the wrong magnetic order, or give one to a crystal that really has none."], "structure": {"cell": {"a": 5.052, "c": 4.375}, "sites": [["Mn", "2c", "1/3", "2/3", 0], ["Pd", "1a", 0, 0, 0], ["O", "6k", 0.3462, 0, 0.2197]], "relaxed_in": "r²SCAN+U+rVV10 (U = 1.7 eV on Mn)", "starting_structure": "a calculated one from the Alexandria database"}, "values": {"filled_shells": {"Mn 3d": {"electrons_per_atom": 4.8, "centre_eV": -3.81, "lower_mark_eV": -6.1, "upper_mark_eV": -1.3}, "Pd 4d": {"electrons_per_atom": 7.9, "centre_eV": -3.58, "lower_mark_eV": -6.1, "upper_mark_eV": -0.6}, "O 2p": {"electrons_per_atom": 4.8, "centre_eV": -3.0, "lower_mark_eV": -5.8, "upper_mark_eV": -0.7}}, "shares_within_0.3_eV_of_the_valence_band_top_percent": {"O 2p": 75, "Pd 4d": 17, "Mn 3d": 5, "the rest": 2}, "shares_within_0.3_eV_of_the_conduction_band_bottom_percent": {"O 2p": 37, "Mn 3d": 29, "Pd 4d": 27, "the rest": 8}, "shares_of_the_highest_filled_state_percent": {"O 2p": 78, "Pd 4d": 17, "Mn 3d": 3, "the rest": 2}, "shares_of_the_lowest_empty_state_percent": {"O 2p": 32, "Mn 3d": 29, "Pd 4d": 29, "the rest": 9}}, "ground_state": {"method": "r²SCAN+U+rVV10", "program": "our DFT code", "energy_above_hull_meV_per_atom": 78, "magnetic_order": "antiferromagnetic"}, "run_times": {"this_property": ["Our DFT code, r²SCAN+U+rVV10 single point with density of states (18 atoms, 108 k-points, 1,183-point k-mesh for the density of states, spin-polarised): 33 s on 16 vCPUs (AMD EPYC)."]}}